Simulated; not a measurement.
{"formula": "Cs2MoI6", "space_group": "Fm-3m", "property": "relaxed structure and formation energy", "method": {"name": "r²SCAN+U+rVV10 (U = 2.7 eV on Mo)", "program": "dft", "known_error": "On oxides and halides with a U in our tests, it missed measured formation enthalpies by 0.03 eV per atom and volumes by 2% on average. Its competing phases and elements may have used any of our builds. Put on one zero, their energies agreed within 0.13 meV per atom in nine of ten, but about one magnetic run in fifty ended in another state."}, "notes": ["A learned potential took the relaxation's first steps, and DFT finished it. No distortion of lower symmetry was looked for, except any that an order of spins or orbitals brings, so the crystal may be unstable against one.", "The hull is built from a list of measured and predicted phases of these elements, in the same method. Most of those were relaxed by a learned potential and then loosely by DFT, which in a few left the potential's cell as it was.", "The energies of the metals with a U, and of O₂, F₂ and Cl₂, each have a shift that is fitted to measured formation enthalpies.", "The states at the Fermi level are averaged over about 0.1 eV.", "The formation energy is relative to bcc Cs, Mo's fitted energy and solid I₂.", "Our list of phases has no other structure of this formula, so none was compared.", "r²SCAN+U+rVV10 can choose the wrong magnetic order, or give one to a crystal that really has none."], "caution": "Some of these results are doubtful; see the notes after them.", "values": {"formation_energy_eV_per_atom": -1.008, "energy_above_hull_meV_per_atom": 48, "band_gap_eV": 0.0, "states_at_fermi_level_per_eV_per_atom": 1.16, "unenhanced_sommerfeld_coefficient_mJ_per_K2_per_mol_of_atoms": 2.73, "density_g_per_cm3": 4.99, "volume_Å3_per_atom": 41.52, "magnetic_order": "antiferromagnetic", "kind_of_order_is_decided_in_this_method": true, "net_moment_μB_per_formula_unit": 0.0, "formation_energy_with_spin_orbit_eV_per_atom": -1.015, "band_gap_with_spin_orbit_eV": 0.0, "states_at_fermi_level_with_spin_orbit_per_eV_per_atom": null, "dimensions_of_bonding": 3, "is_polar": false, "nearest_neighbours_Å": {"Mo–I": 2.82, "Cs–I": 4.04}, "neighbours": {"Cs": "12 I at 4.04 Å [CsI₁₂ cuboctahedron]", "Mo": "6 I at 2.82 Å [MoI₆ octahedron]", "I": "1 Mo at 2.82 Å and 4 Cs at 4.04 Å"}, "lowest_mixture_of_other_formulas": [{"formula": "Cs3Mo2I9", "space_group": "P6_3/mmc", "share_of_atoms": 0.778, "formation_energy_eV_per_atom": -1.085, "structure_is_from": "the Materials Project"}, {"formula": "CsI3", "space_group": "Pnma", "share_of_atoms": 0.222, "formation_energy_eV_per_atom": -0.954, "structure_is_from": "the Materials Project"}], "energy_above_that_mixture_meV_per_atom": 48}, "structure": {"cell": {"a": 11.433}, "sites": [["Cs", "8c", 0.25, 0.25, 0.25], ["Mo", "4a", 0, 0, 0], ["I", "24e", 0.2468, 0, 0]], "relaxed_in": "r²SCAN+U+rVV10 (U = 2.7 eV on Mo)", "before_relaxation": {"source": "a calculated one, made by putting other elements into a structure from the Materials Project or the Crystallography Open Database and relaxing it with the learned potential PET-OMat", "space_group": "Fm-3m", "cell": {"a": 11.831}, "sites": [["Cs", "8c", 0.25, 0.25, 0.25], ["Mo", "4a", 0, 0, 0], ["I", "24e", 0.2353, 0, 0]]}}, "notes_on_the_results": {"notes": ["The values with spin–orbit coupling rest on a further run, with no atom moved and the spins started along c. All the others leave it out. The states vary steeply with energy near the Fermi level, so their average can be far from the density at that level itself.", "The relaxed crystal is itself among the listed phases, one built by analogy with a form of Cs₂MoBr₆.", "Occupations of the d shells' natural orbitals, out of 1 for each spin, with U = 2.7 eV on Mo: Mo, majority 0.99 × 3, 0.47 × 2 and minority 0.33 × 2, 0.09 × 2, 0.08.", "The electrons with a U may settle in several states, and this is the lowest that a search found in this cell.", "The crystal comes out as a metal with its U, which suits insulators: a U favours moments, and an order of charges or orbitals that would open a gap can be missed."]}, "run_times": {"relaxation_and_ground_state": ["r²SCAN+U+rVV10 single point, 17 runs (spin-polarised): from 11 s (9 atoms, 3×3×3 k-mesh) to 23 s (18 atoms, 8 k-points, light settings) on 4 vCPUs (Intel Xeon), summing to 4.8 min.", "r²SCAN+U+rVV10 single point, 5 runs (18 atoms, spin-polarised, light settings): from 6 s (36 k-points) to 20 s (32 k-points) on 16 vCPUs, summing to 61 s.", "r²SCAN+U+rVV10 search for the lowest filling of the orbitals, 2 runs (spin-polarised, light settings): 77 s (18 atoms, 4 k-points) and 95 s (9 atoms, 2×2×2 k-mesh) on 4 vCPUs (Intel Xeon).", "r²SCAN+U+rVV10 relaxation, 3 runs (spin-polarised): from 10 s (9 atoms, 6×6×6 k-mesh, 2 steps) to 23 s (9 atoms, 5×5×5 k-mesh, 6 steps) on 16 vCPUs, summing to 46 s.", "r²SCAN+U+rVV10 single point (9 atoms, 4×4×4 k-mesh, light settings): 19 s on 4 vCPUs (Intel Xeon).", "r²SCAN+U+rVV10 single point with band energies (18 atoms, 108 k-points, bands at 39 k-points, spin-polarised): 20 s on 16 vCPUs (AMD EPYC).", "r²SCAN+U+rVV10 single point with density of states (18 atoms, 32 k-points, 256-point k-mesh for the density of states, spin-polarised): 16 s on 16 vCPUs (AMD EPYC).", "r²SCAN+U+rVV10+SOC single point with density of states (18 atoms, 32 k-points, 256-point k-mesh for the density of states): 1.9 min on 16 vCPUs (Intel Xeon).", "Together these used 1.7 vCPU-hours."]}}